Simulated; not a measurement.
{"formula": "BiFeO3", "space_group": "R3c", "property": "spontaneous polarisation and its reversal", "method": {"name": "r²SCAN+U (U = 2.5 eV on Fe), by the Berry phase along a path from a relaxed non-polar structure, at 0 K", "program": "The DFT code, with our own scripts for that structure, the path, the branch and the barrier", "known_error": "In our tests on 22 ferroelectric phases, the polarisation at 0 K was typically 28% from the one measured at finite temperature and usually too high, by half or more in all five with barriers under 5 meV per atom. At worst it was 6.6 times the measured one in SrBi₂Ta₂O₉ and 3.5 times in Sn₂P₂S₆, or 1.9 and 2.3 times other published values, which we took up only after seeing those misses. No measurement tests the barrier or the field."}, "notes": ["The polarisation is the change from the reference, a non-polar structure halfway to the reversed crystal, on the one branch that the Berry phase follows over 6 points of a path from there to the crystal, which are interpolated and not relaxed. It is the charge that this route carries, and one that moves other atoms, or turns whole molecules, can give another size or the opposite sign.", "The reference was relaxed with its symmetry held, and is given with its own axes, origin and order of sites.", "The shifts of the crystal's sites run from the reference to the crystal, and are measured from the mean of the O atoms.", "The reference is the top of the path. Another route could be easier.", "The ideal field comes from the path's steepest slope of the energy against the polarisation, with the whole crystal turning over at once. Real crystals switch at far lower fields, by moving the walls between domains, if they don't break down first.", "Of two possible references that were found, DFT was given only the one that a learned potential, PET-OMat, chose after relaxing each itself. No value here is the potential's.", "Where a cation has a lone pair, as Pb, Bi and Sn can, r²SCAN can greatly overstate the polar distortion, as it did in PbTiO₃ and Sn₂P₂S₆.", "The values leave out spin–orbit coupling.", "The remaining notes are on the crystal's structure and ground state.", "In our tests on oxides, the gap in r²SCAN with a U missed measured ones by 0.5 eV on average, and was about as often too wide as too narrow.", "r²SCAN+U can choose the wrong magnetic order, or give one to a crystal that really has none."], "values": {"spontaneous_polarisation_μC_per_cm2": 104, "switching_barrier_upper_bound_meV_per_atom": 61.8, "polar_well_depth_upper_bound_meV_per_atom": 61.8, "ideal_switching_field_upper_bound_MV_per_cm": 11.6, "its_components_along_the_axes_μC_per_cm2": {"c": 104}, "quanta_between_branches_μC_per_cm2": {"c": 178}, "shifts_along_the_polarisation_Å": {"Bi": 0.67, "Fe": 0.26, "O": 0.0}, "reference_band_gap_eV": 2.06, "reference_energy_above_the_crystal_meV_per_atom": 61.8, "reference_structure": {"space_group": "R-3c", "cell": {"a": 5.582, "c": 13.31}, "sites": [["Bi", "6a", 0, 0, 0.25], ["Fe", "6b", 0, 0, 0], ["O", "18e", 0.4163, 0, 0.25]]}}, "measured": ["The measured spontaneous polarisation is about 100 μC/cm², along c, inferred from the component at 55° to it, at room temperature, from a ferroelectric hysteresis loop, on a single crystal (Lebeugle et al., arXiv:0706.1681, 2007).", "Measured: spontaneous polarisation 100 μC/cm² (perovskite, R3c, remanent polarisation)."], "structure": {"cell": {"a": 5.586, "c": 13.906}, "sites": [["Bi", "6a", 0, 0, 0], ["Fe", "6a", 0, 0, 0.2207], ["O", "18b", 0.1094, 0.352, 0.2854]], "relaxed_in": "r²SCAN+U (U = 2.5 eV on Fe)", "starting_structure": "a measured one from the Crystallography Open Database"}, "ground_state": {"method": "r²SCAN+U", "program": "dft", "energy_above_hull_meV_per_atom": 4, "magnetic_order": "antiferromagnetic"}, "notes_on_the_results": {"notes": ["The path has a gap at every point that was calculated."]}, "run_times": {"this_property": ["The learned potential PET-OMat, screening of polarisation-switching paths (10 atoms, 2 paths): 12 s on 4 vCPUs (Intel Xeon).", "r²SCAN+U relaxation (10 atoms, 4×4×4 k-mesh, spin-polarised, 6 steps): 29 s on 4 vCPUs (AMD EPYC).", "r²SCAN+U single point (10 atoms, 7×7×7 k-mesh, spin-polarised): 20 s on 4 vCPUs (AMD EPYC).", "r²SCAN+U single point with band energies, 3 runs (10 atoms, 7×7×7 k-mesh, spin-polarised): from 13 s (bands at 71 k-points) to 24 s (bands at 93 k-points) on 16 vCPUs, summing to 55 s.", "r²SCAN+U single point with Berry-phase polarisation, 6 runs (10 atoms, 6×6×6 k-mesh, spin-polarised): 33 to 55 s each on 4 vCPUs (AMD EPYC), summing to 4.9 min.", "Together these used 38 vCPU-minutes."]}}